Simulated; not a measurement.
{"formula": "AuAsTe2", "space_group": "P2", "property": "band gap under pressure", "method": {"name": "r²SCAN+rVV10, from cells of slightly less and more volume with the shape and atoms relaxed, at 0 K", "program": "dft", "known_error": "In our tests of r²SCAN on nine mostly stiff crystals without moments, the gap's dE/d ln V was on average 1.0 eV from the measured one and its dE/dP 7 meV per GPa, though a soft crystal's error per GPa can be many times that."}, "notes": ["Its molecules, chains or layers are only weakly bound to one another, so the modulus, and any slope per GPa, is rough.", "The slopes leave out spin–orbit coupling, which can change them.", "The remaining notes are on the crystal's structure and ground state.", "Without spin–orbit coupling, a narrow gap in r²SCAN+rVV10 of a compound of Sb, Te, Hg or Tl can be too wide as well as too narrow."], "caution": "Some of these results are doubtful; see the notes after them.", "values": {"gap_slope_with_pressure_meV_per_GPa": null, "gap_slope_with_log_volume_eV": null, "least_direct_gap_slope_with_log_volume_eV": -0.32, "hydrostatic_bulk_modulus_GPa": 24.7}, "structure": {"cell": {"a": 7.119, "b": 4.428, "c": 7.707, "beta": 97.41}, "sites": [["Au", "2e", 0.2164, 0, 0.5049], ["As", "1a", 0, 0.8527, 0], ["As", "1c", 0.5, 0.1253, 0], ["Te", "2e", 0.1893, 0.2677, 0.2075], ["Te", "2e", 0.3081, 0.7173, 0.7943]], "relaxed_in": "r²SCAN+rVV10", "starting_structure": "a calculated one from the Alexandria database"}, "ground_state": {"method": "r²SCAN+rVV10", "program": "dft", "energy_above_hull_meV_per_atom": 123, "band_gap_eV": 0.61, "band_gap_with_spin_orbit_eV": 0.58, "magnetic_order": "none"}, "notes_on_the_results": {"notes": ["With 2% less and more volume (steps of 0.02 in ln V), and the shape and atoms relaxed, the pressure changes by +0.53 and −0.45 GPa, which is a bulk modulus of 24.7 GPa. Each 1% of volume changes a by 0.30%, b by 0.62% and c by 0.11%, and the angles too.", "The r²SCAN+rVV10 gap changes by −21 meV when squeezed and by +12 meV when stretched. Those make no single slope, as the bottom of the conduction bands moves to another k-point when squeezed. The squeezed side alone gives a dE/d ln V of 1.03 eV and the stretched side 0.58, and neither counts as a result.", "The least direct gap changes by +8 meV when squeezed and by −5 meV when stretched, so its dE/d ln V is −0.32 eV and its dE/dP is 12.9 meV per GPa.", "A slope of under 1 eV in the volume is within the method's error, so even its sign is unsure."]}, "run_times": {"this_property": ["r²SCAN+rVV10 relaxation in a fixed cell, 9 runs (8 atoms, 168 k-points): from 8 s (1 step) to 54 s (5 steps) on 16 vCPUs, summing to 3.5 min.", "r²SCAN+rVV10 single point with band energies, 3 runs (8 atoms, 100 k-points): from 7 s (bands at 47 k-points) to 9 s (bands at 51 k-points) on 16 vCPUs, summing to 24 s.", "Together these used 62 vCPU-minutes."]}}